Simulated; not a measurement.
{"formula": "BaAs3", "space_group": "C2/m", "property": "Seebeck coefficient against doping and temperature", "of": {"carriers": "holes"}, "method": {"name": "Boltzmann equation at a constant relaxation time, on r²SCAN's bands with spin–orbit coupling and without rVV10", "program": "The DFT code and BoltzTraP2 26.3.1", "known_error": "In our tests on six undoped semimetals at 300 K, it had the wrong sign in four, and missed the measured coefficients by 9 to 177 μV/K. In later tests with the DFT code on ScAs and WSi₂, whose bands overlap by over 1 eV, it had the right signs, and missed their small coefficients by up to 7 μV/K. Our only test on a doped crystal whose bands overlap by over 0.1 eV in r²SCAN was Cu₃SbSe₄, which is really a semiconductor, and there it missed measured coefficients by up to 340 μV/K."}, "notes": ["BoltzTraP2 interpolated the bands from 730 k-points that symmetry leaves distinct, and misses further points near the edges by about 1 meV.", "Each mass is that of one parabolic band with as many holes and the same conductivity or Seebeck coefficient. Those are of the holes alone, and count the undoped crystal's own among them.", "While one sign of carrier conducts, the coefficient depends on how the relaxation time changes with energy, and not on its length. The second set of values has scattering in proportion to the density of states, which in doped crystals missed measurements by more, nearly always falling short, and sometimes had the wrong sign. Among undoped semimetals it had the measured sign in CoSi, NbP, NbAs, TaAs and ScAs, but on r²SCAN's bands not in Fe₂VAl.", "Doping only moves the Fermi level in the static crystal's bands, which is crude at 10²¹ per cm³. Phonon drag and polarons are left out, and whether the crystal can be so doped or so heated isn't calculated."], "caution": "Some of these results are doubtful; see the notes after them.", "structure": {"cell": {"a": 10.164, "b": 7.783, "c": 6.046, "beta": 113.39}, "sites": [["Ba", "4i", 0.1634, 0, 0.3371], ["As", "4i", 0.4953, 0, 0.2027], ["As", "8j", 0.1391, 0.2348, 0.8173]], "relaxed_in": "r²SCAN+rVV10", "starting_structure": "a calculated one from the Materials Project"}, "values": {"net_doping_per_cm3": [1e+18, 1e+19, 1e+20, 1e+21], "seebeck_coefficient_microvolt_per_K": {"300 K": [5, 8, 28, 10], "600 K": [-2, 1, 30, 20], "900 K": [-14, -11, 16, 31]}, "seebeck_coefficient_with_scattering_by_density_of_states_microvolt_per_K": {"300 K": [6, 10, 37, -1], "600 K": [12, 15, 36, -1], "900 K": [21, 23, 35, 1]}, "seebeck_coefficient_by_axis_microvolt_per_K": {"best conducting": {"300 K": [12, 14, 31, 8], "600 K": [7, 10, 35, 16], "900 K": [-6, -4, 22, 24]}, "second": {"300 K": [16, 20, 42, 13], "600 K": [23, 28, 56, 27], "900 K": [31, 34, 59, 41]}, "third": {"300 K": [-74, -75, -74, 23], "600 K": [-125, -127, -140, 47], "900 K": [-163, -165, -178, 64]}}, "conductivity_over_relaxation_time_1e18_per_ohm_m_s": {"300 K": [14, 14, 15, 52], "600 K": [17, 17, 18, 51], "900 K": [21, 21, 22, 50]}, "conductivity_over_relaxation_time_by_axis_1e18_per_ohm_m_s": {"best conducting": {"300 K": [27, 27, 31, 98], "600 K": [33, 33, 36, 96], "900 K": [42, 42, 43, 93]}, "second": {"300 K": [10, 10, 12, 55], "600 K": [13, 13, 15, 55], "900 K": [16, 16, 18, 53]}, "third": {"300 K": [3.7, 3.5, 2.4, 2.1], "600 K": [5.2, 5.0, 3.5, 2.2], "900 K": [7.0, 6.8, 5.1, 2.3]}}, "undoped_seebeck_coefficient_microvolt_per_K": {"300 K": 5, "600 K": -3, "900 K": -15}, "undoped_seebeck_coefficient_with_scattering_by_density_of_states_microvolt_per_K": {"300 K": 5, "600 K": 12, "900 K": 21}, "undoped_seebeck_coefficient_by_axis_microvolt_per_K": {"best conducting": {"300 K": 12, "600 K": 7, "900 K": -7}, "second": {"300 K": 16, "600 K": 23, "900 K": 30}, "third": {"300 K": -74, "600 K": -125, "900 K": -163}}, "undoped_conductivity_over_relaxation_time_1e18_per_ohm_m_s": {"300 K": 14, "600 K": 17, "900 K": 21}, "undoped_conductivity_over_relaxation_time_by_axis_1e18_per_ohm_m_s": {"best conducting": {"300 K": 27, "600 K": 33, "900 K": 42}, "second": {"300 K": 10, "600 K": 13, "900 K": 16}, "third": {"300 K": 3.7, "600 K": 5.2, "900 K": 7.0}}, "undoped_carriers_of_each_sign_per_cm3": {"300 K": 6.7e+19, "600 K": 9.3e+19, "900 K": 1.3e+20}, "fermi_level_below_the_valence_band_top_eV": {"300 K": [0.09, 0.1, 0.14, 0.54], "600 K": [0.09, 0.1, 0.14, 0.53], "900 K": [0.1, 0.1, 0.14, 0.52]}, "conductivity_mass_in_electron_masses": {"300 K": [0.28, 0.28, 0.29, 0.54], "600 K": [0.3, 0.31, 0.32, 0.55], "900 K": [0.34, 0.34, 0.35, 0.57]}, "seebeck_mass_in_electron_masses": {"300 K": [0.67, 0.67, 0.63, 0.33], "600 K": [0.6, 0.6, 0.58, 0.34], "900 K": [0.55, 0.55, 0.53, 0.35]}, "highest_power_factor_over_relaxation_time_1e10_W_per_m_K2_s": {"300 K": 2.6, "600 K": 6.2, "900 K": 8.4}, "doping_at_that_power_factor_per_cm3": {"300 K": 2e+20, "600 K": 3e+20, "900 K": 5e+20}, "seebeck_coefficient_at_that_power_factor_microvolt_per_K": {"300 K": 34, "600 K": 48, "900 K": 50}, "overlap_of_these_bands_eV": 0.19}, "ground_state": {"method": "r²SCAN+rVV10", "program": "dft", "energy_above_hull_meV_per_atom": 0, "magnetic_order": "none"}, "notes_on_the_results": {"notes": ["The undoped crystal's own electrons and holes change the coefficient by 10 μV/K or more up to 10²⁰ per cm³ at 300 K, up to 10²⁰ at 600 K and up to 10²⁰ at 900 K, and the second set's often at heavier doping and lower temperature too. Those values, of which some even have their sign reversed, hang on the overlap, and on giving electrons and holes the same relaxation time. r²SCAN can close a real gap.", "The bands have an overlap of 0.19 eV, against an overlap of 0.19 eV without spin–orbit coupling. A narrow gap or an overlap can change much with the method, and these results with it.", "Within 0.3 eV of their top, the valence bands have maxima at Γ (one valley).", "If the real crystal has a gap, even HSE06 may leave it too narrow or closed, since the structure was relaxed without one, which can move the bonds that set it.", "The undoped values hang on the overlap, and the coefficient above all on the assumption that electrons and holes have the same relaxation time. At 600 and 900 K the two sets disagree even in its sign, so the bands alone don't settle it.", "The values without an axis are for grains of all orientations side by side. In so low a symmetry the axes are the conductivity's principal ones, which are found anew at each doping and temperature. It can conduct under 5% as well along the third as it does at best, so the coefficient there is of little use, and a few carriers of the other sign can set it.", "The highest power factor is sought among the dopings of 10¹⁷ to 10²¹ per cm³ that give the coefficient the carriers' own sign, and leave the Fermi level within 0.5 eV of the overlap. At 300, 600 and 900 K its coefficient is under 100 μV/K in size, so the carriers' own conduction of heat would leave a poor thermoelectric.", "The remaining notes are on the crystal's structure and ground state.", "Learned potentials relaxed some other structures of this formula and put them higher, and DFT didn't calculate them, so one may still be lower."]}, "run_times": {"this_property": ["r²SCAN single point (8 atoms, 48 k-points): 8 s on 4 vCPUs (AMD EPYC).", "r²SCAN single point (8 atoms, 384 k-points): 10 s on 16 vCPUs (AMD EPYC).", "r²SCAN single point with band energies (8 atoms, 196 k-points, bands at 303 k-points): 17 s on 16 vCPUs (AMD EPYC).", "r²SCAN single point with band energies (8 atoms, 196 k-points, bands at 38 k-points): 17 s on 4 vCPUs (AMD EPYC).", "r²SCAN+SOC single point with band energies, 4 runs (8 atoms, 252 k-points): from 31 s (bands at 54 k-points) to 76 s (bands at 203 k-points) on 16 vCPUs (AMD EPYC), summing to 4.0 min.", "BoltzTraP2, band interpolation and Boltzmann transport (8 atoms, 6 bands, 730 irreducible k-points): 24 s on 4 vCPUs (Intel Xeon).", "BoltzTraP2, band interpolation and search for valleys (8 atoms, 6 bands, 730 irreducible k-points): 20 s on 4 vCPUs (Intel Xeon).", "Together these used 75 vCPU-minutes."]}}